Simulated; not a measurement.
{"formula": "BiVO4", "space_group": "I4_1/a", "property": "relaxed structure and ground state", "method": {"name": "rev-vdW-DF2", "program": "VASP 6.6.1", "in_general": "The crystal is relaxed with density functional theory in VASP, a plane-wave PAW code, using rev-vdW-DF2, a nonlocal van der Waals functional, with spin. DFT starts from a learned potential's guess (PET-MAD or PET-OMat) where that lies near the starting structure, and from the starting structure too where the guess goes far. A few collinear magnetic orders are tried wherever a moment survives, and the relaxation keeps the starting symmetry unless such an order lowers it. All this is at 0 K, for perfectly ordered crystals, without zero-point energy, spin–orbit coupling or a Hubbard U. VASP gives the energies, forces and stresses, and our own optimiser moves the atoms and the cell, with the stress corrected for the finite cutoff.", "caveats": ["Spin–orbit coupling, which is left out, may narrow this gap. In our tests on 266 insulators with bismuth, pooled over methods from PBE and r²SCAN to hybrids and G₀W₀, it took 0.45 eV off the gap in the median, and up to 1.7."]}, "values": {"volume_Å3_per_atom": 12.86, "density_g_per_cm3": 6.97, "formation_energy_eV_per_atom": -2.106, "band_gap_eV": 2.14, "least_direct_gap_eV": 2.2, "magnetic_order": "none"}, "structure": {"origin_choice": 2, "cell": {"a": 5.14, "c": 11.68}, "sites": [["Bi", "4a", 0, 0.25, 0.125], ["V", "4b", 0, 0.25, 0.625], ["O", "16f", 0.1392, -0.0007, 0.2961]], "relaxed_in": "rev-vdW-DF2", "starting_structure": "a calculated one from the Materials Project", "before_relaxation": {"space_group": "I4_1/a", "origin_choice": 2, "cell": {"a": 5.122, "c": 11.592}, "sites": [["Bi", "4a", 0, 0.25, 0.125], ["V", "4b", 0, 0.25, 0.625], ["O", "16f", 0.141, 0, 0.2959]]}}, "measured": ["Measured at 295 K, in space group C2/c: a = 7.247 Å, b = 11.697 Å, c = 5.090 Å and β = 134.22° (Sleight et al., Materials Research Bulletin, 1979; COD 9013437). The relaxed volume is 0.2% smaller. The relaxed crystal is more symmetric than the measured one: its cell's shape differs by strains of up to 1.1%, and its atoms are displaced by up to 0.10 Å."], "notes_on_the_results": {"notes": ["Relaxed BiVO₄: space group I4_1/a, 12 atoms in the primitive cell, 12.86 Å³ per atom, 6.97 g/cm³", "Neighbours: Bi has 8 O (4 at 2.44 and 4 at 2.48 Å) [BiO₈ triangular dodecahedron]. V has 4 O at 1.73 Å [VO₄ tetrahedron, angles 106 to 116°]. O has 1 V at 1.73 Å and 2 Bi at 2.44 and 2.48 Å. The shortest Bi–V distance is 3.63 Å, Bi–Bi 3.89 Å and V–V 3.89 Å.", "Formation energy: −2.106 eV per atom, from rhombohedral Bi (space group R-3m), bcc V (space group Im-3m) and O₂ molecules.", "Magnetism: no moments survive from a start with parallel spins.", "Band gap (rev-vdW-DF2): 2.14 eV, indirect, from a point near k = (0.3, 0.37, 0) to a point near k = (0.09, 0.5, 0). The least direct gap is 2.20 eV, at a point near k = (0.11, 0.46, 0). Spin–orbit coupling, which is left out, may narrow this gap. In our tests on 266 insulators with bismuth, pooled over methods from PBE and r²SCAN to hybrids and G₀W₀, it took 0.45 eV off the gap in the median, and up to 1.7. Here k is in the reciprocal axes of the conventional cell."]}, "run_times": {"this_calculation": ["The learned potential PET-OMat, first guess at the structure, which DFT may not use (12 atoms): 10 s on 4 vCPUs (AMD EPYC).", "VASP, rev-vdW-DF2 single point, 2 runs (12 atoms): 55 s (32 k-points, spin-polarised, light settings) and 85 s (128 k-points) on 16 vCPUs (Intel Xeon).", "The learned potential PET-OMat, finite-difference Hessian to precondition DFT's relaxation (12 atoms): 10 s on 4 vCPUs (AMD EPYC).", "VASP, rev-vdW-DF2 relaxation (12 atoms, 32 k-points, 4 steps): 1.8 min on 16 vCPUs (Intel Xeon).", "VASP, rev-vdW-DF2 single point with band energies (12 atoms, 75 k-points, bands at 132 k-points): 3.5 min on 16 vCPUs (Intel Xeon).", "Together these used 2.1 vCPU-hours."]}}